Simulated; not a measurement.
{"formula": "Ca5SeS4", "space_group": "C2/m", "property": "point defect", "of": {"defect": "interstitial Se"}, "method": {"name": "DD-RSH-CAM supercell at one k-point, with the atoms held where r²SCAN left them after a search in PBEsol, and corrected for its size", "program": "VASP 6.6.1, with our DFT code for the band gap and the permittivities, and pydefect 0.10.1 for the correction"}, "notes": ["Charges from +2 to −2 were calculated, in a supercell of 50 atoms whose images lie 10.0 Å apart. There, at one mean-value k-point, away from Γ, VASP relaxed 23 defect structures with PBEsol, and then, with r²SCAN, the best at each charge that the defect held. A relaxation stops, often at its first step in the second functional, once it is predicted to gain under 4 meV more in the first or 8 meV in the second, and that gain is counted. One that runs out of steps may have up to 50 meV left. The size correction (after Kumagai and Oba) uses a static permittivity of 10.9 to 11.0 by axis.", "Each charge's spin was chosen at a k-point that splits degenerate levels, and in PBEsol unless another came close there, so a higher one may be the true one. Only its likeliest places were calculated, so a lower one may have been missed. Only the nearest neighbours are listed, so longer bonds may be left out.", "The remaining notes are on the crystal's structure and ground state.", "The gap in r²SCAN is typically 20 to 30% too narrow, by our tests."], "caution": "Some of these results are doubtful; see the notes after them.", "values": {"host_band_gap_eV": 3.99, "stable_charges": [2, 1, 0, -2], "transition_levels": [{"charges": "+2/+1", "above_valence_band_eV": 0.67, "below_conduction_band_eV": 3.32}, {"charges": "+1/0", "above_valence_band_eV": 0.76, "below_conduction_band_eV": 3.24}, {"charges": "0/-2", "above_valence_band_eV": 3.85, "below_conduction_band_eV": 0.15}]}, "structure": {"cell": {"a": 13.471, "b": 4.06, "c": 9.952, "beta": 119.5}, "sites": [["Ca", "2a", 0, 0, 0], ["Ca", "4i", 0.2022, 0, 0.805], ["Ca", "4i", 0.3968, 0, 0.6038], ["Se", "2c", 0, 0, 0.5], ["S", "4i", 0.2004, 0, 0.298], ["S", "4i", 0.4006, 0, 0.0993]], "relaxed_in": "r²SCAN", "starting_structure": "a calculated one from the Alexandria database"}, "ground_state": {"method": "r²SCAN", "program": "our DFT code", "energy_above_hull_meV_per_atom": 6, "magnetic_order": "none"}, "notes_on_the_results": {"notes": ["VASP then ran DD-RSH-CAM on six of the defect's structures and on the perfect cell, with the atoms held. Those are the states that were stable in r²SCAN or might become so, and the hybrid hasn't tested any other charge. The valence-band top is the perfect cell's highest level, moved by r²SCAN's step from its k-point to the true top, and the gap of 4.0 eV is DD-RSH-CAM's by our DFT code. DD-RSH-CAM's share of exact exchange falls from 100% at short range to 21% at long range, which is the inverse of the crystal's electronic permittivity, and is half way between at 0.4 Å.", "As the Fermi level rises through the gap, the defect's charge goes from +2 to +1, then 0, then −2. (+2/+1) lies 0.67 eV above the valence-band top and 3.32 eV below the conduction-band bottom. (+1/0) lies 0.76 eV above the valence-band top and 3.24 eV below the conduction-band bottom. (0/−2) lies 3.85 eV above the valence-band top and 0.15 eV below the conduction-band bottom. It takes more than one electron at once (negative U), and there the charge −1 lies 0.20 eV higher.", "Counting from the valence-band top, the study from r²SCAN's energies, in HSE06's gap of 3.2 eV, has (+2/+1) at 0.38 eV; (+1/0) at 0.46 eV. That puts (+2/+1) 2.85 eV and (+1/0) 2.77 eV below HSE06's conduction-band bottom.", "At a charge of −2, it has 4 Ca at 2.59 to 2.68 Å, 3 S at 2.95 to 3.04 Å and 1 Se at 3.16 Å. At a charge of 0, it has 1 S at 2.20 Å and 2 Ca at 2.66 Å, and one S atom has moved 1.1 Å away from it. At a charge of +1, with one unpaired electron and 59% of the atoms' spin on one Se and one S, it has 1 S at 2.17 Å, and one S atom has moved 0.8 Å away from it. At a charge of +2, it has 1 S at 2.45 Å, 2 Se at 2.49 Å and 1 Ca at 2.65 Å, and one Ca atom has moved 0.9 Å away from it.", "That near the conduction-band bottom, and at so high a charge, (0/−2) may not lie in the gap at all, given the error of the correction for the cell's size.", "The charge +1 is stable by only 0.04 eV, which is within this method's error, so it may not be stable at all."], "on_the_method": {"known_error": "This sort of defect wasn't checked systematically, but donors' levels deeper than 0.1 eV were 0.4 eV from measured ones on average, and anion vacancies' 0.2 eV."}}, "run_times": {"this_property": ["Our DFT code, r²SCAN DFPT permittivity and Born charges with their ground state (10 atoms, 48 k-points, further k-points of its own for the field's response): 15 s on 16 vCPUs (AMD EPYC).", "Our DFT code, RPA@r²SCAN dielectric matrix at one q-point with its ground state (10 atoms, 3 k-points, 988 empty bands, 150 eV screening cutoff): 14 s on 16 vCPUs (AMD EPYC).", "Our DFT code, DD-RSH-CAM single point (10 atoms, 54 k-points): 56 s on 16 vCPUs (AMD EPYC).", "Our DFT code, DD-RSH-CAM's screened stand-in single point with band energies (10 atoms, 54 k-points, bands at 2 k-points): 81 s on 16 vCPUs (AMD EPYC).", "Our DFT code, r²SCAN single point (10 atoms, 48 k-points): 5 s on 4 vCPUs (AMD EPYC).", "Our DFT code, HSE06 single point with band energies (10 atoms, 54 k-points, bands at 2 k-points): 95 s on 16 vCPUs (AMD EPYC).", "Our DFT code, r²SCAN single point with band energies (10 atoms, 108 k-points, bands at 4 k-points): 15 s on 4 vCPUs (AMD EPYC).", "Our DFT code, r²SCAN DFPT Γ-point phonons, permittivity and Born charges with their ground state (10 atoms, 48 k-points, further k-points of its own for the field's response): 38 s on 16 vCPUs (AMD EPYC).", "pydefect, finite-size charge corrections, 33 runs: 2 to 4 s each on 4 vCPUs, summing to 78 s.", "Its runs, timed or not, include those on the perfect crystal, and the semilocal search for the defect's structures."]}}